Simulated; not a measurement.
{"formula": "HgCd3Te4", "space_group": "I-42m", "property": "point defect", "of": {"defect": "interstitial H"}, "method": {"name": "r²SCAN+rVV10 supercell at one k-point, searched from several starting structures in PBEsol, corrected for its size, and set against HSE06's band edges", "program": "VASP 6.6.1, with our DFT code for the band edges and the permittivity, and pydefect 0.10.1 for the correction", "known_error": "Hydrogen's levels were 0.07 eV from measured ones on average in eight semiconductors; formation energies were 0.5 eV off for Schottky and Frenkel pairs, nearly all in halides, and a like calculation of neutral oxygen vacancies was 0.8 eV off."}, "notes": ["Charges from +1 to −1 were calculated, in a supercell of 48 atoms whose images lie 12.2 Å apart. There, at one mean-value k-point, away from Γ, VASP relaxed ten defect structures with PBEsol, and then, with r²SCAN+rVV10, the best at each charge that the defect held. A relaxation stops, often at its first step in the second functional, once it is predicted to gain under 4 meV more in the first or 8 meV in the second, and that gain is counted. One that runs out of steps may have up to 50 meV left. The size correction (after Kumagai and Oba) uses a static permittivity of 12.9.", "H₂ is taken as no richer than at 1000 K and 1 bar, and all else is at 0 K.", "The remaining notes are on the crystal's structure and ground state.", "Without spin–orbit coupling, a narrow gap in r²SCAN+rVV10 of a compound of Sb, Te, Hg or Tl can be too wide as well as too narrow.", "With spin–orbit coupling a gap in r²SCAN+rVV10 is usually too narrow, so it needn't be nearer the real one than the gap without."], "caution": "Some of these results are doubtful; see the notes after them.", "values": {"host_band_gap_eV": 1.15, "stable_charges": [1, -1], "transition_levels": [{"charges": "+1/-1", "above_valence_band_eV": 1.04, "below_conduction_band_eV": 0.11}], "formation_energy_with_fermi_level_at_valence_band_top_eV": {"+1": 1.12, "-1": 3.2}, "formation_energy_with_fermi_level_in_mid_gap_eV": 1.7, "growth_for_these_energies": {"favours_the_defect": "most", "chemical_potentials_from_elements_at_0_K_eV": {"H": -0.71}, "in_equilibrium_with": ["H₂ gas at 1000 K and 1 bar"]}}, "structure": {"cell": {"a": 6.518, "c": 13.042}, "sites": [["Hg", "2a", 0, 0, 0], ["Cd", "2b", 0, 0, 0.5], ["Cd", "4d", 0, 0.5, 0.25], ["Te", "8i", 0.2494, 0.2494, 0.3747]], "relaxed_in": "r²SCAN+rVV10", "starting_structure": "a calculated one from the Alexandria database"}, "ground_state": {"method": "r²SCAN+rVV10", "program": "our DFT code", "energy_above_hull_meV_per_atom": 3, "magnetic_order": "none"}, "notes_on_the_results": {"notes": ["Aligned by the mean electrostatic potential, HSE06's valence-band top lies 0.21 eV below r²SCAN+rVV10's, and its conduction-band bottom 0.20 eV above r²SCAN+rVV10's, whose gap is 0.73 eV with the supercell's settings. These values leave out spin–orbit coupling, which narrows the ground state's gap by 0.25 eV. Unless it is said below, a deep level stays put while those edges move, so its depth changes by that edge's shift.", "The level (+1/−1) takes more than one electron at once (negative U), and there the charge 0 lies 0.10 eV higher by a hydrogen-like estimate.", "At a charge of +1, it has 1 Te at 1.69 Å. At a charge of −1, it has 2 Cd at 1.89 to 2.02 Å, and one Cd atom has moved 1.0 Å towards it.", "The level (+1/−1) lies so near the conduction-band bottom that the charge −1 may not be stable. Only its likeliest places were calculated, so a lower one may have been missed. Only the nearest neighbours are listed, so longer bonds may be left out.", "Another form of this crystal is 1 meV per atom lower, so this one may be unstable to a distortion that this supercell can't hold."]}, "run_times": {"this_property": ["Our DFT code, r²SCAN single point, 2 runs (8 atoms): 5 s (32 k-points) and 15 s (147 k-points) on 4 vCPUs (Intel Xeon 6975P-C).", "Our DFT code, r²SCAN single point with band energies, 3 runs (8 atoms, 75 k-points): from 7 s (bands at 4 k-points) to 22 s (bands at 61 k-points) on 4 vCPUs (AMD EPYC), summing to 49 s.", "Our DFT code, HSE06 single point (8 atoms, 75 k-points): 80 s on 16 vCPUs (Intel Xeon).", "Our DFT code, r²SCAN DFPT Γ-point phonons, permittivity and Born charges with their ground state (8 atoms, 147 k-points, further k-points of its own for the field's response): 69 s on 16 vCPUs (AMD EPYC).", "pydefect, finite-size charge corrections, 14 runs: 1 to 3 s each on 4 vCPUs (AMD EPYC), summing to 26 s.", "Its runs, timed or not, include those on the perfect crystal, and any on an element, but not those behind its hull of competing phases."]}}